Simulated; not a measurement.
{"formula": "Cr(BF4)2", "space_group": "C2/c", "property": "electronic permittivity and Born charges", "method": {"name": "HSE06 perturbation theory, with the ions held, on the structure from r²SCAN+U (U = 1 eV on Cr), in its magnetic order", "program": "dft", "known_error": "In our tests of HSE06 on 15 magnetic insulators, beside four in which it gave no value or didn't finish, the electronic permittivity was typically 6% from the measured one, and no crystal's mean error was much over 10%, except in two compounds of Eu, whose values were 20 and 51% too high."}, "notes": ["The indices and the reflectance, at normal incidence, hold well below the gap and above the vibrations, and the polarisability is by Clausius and Mossotti's relation. A single permittivity is a mean over directions, and the single index and the reflectance follow from the mean electronic permittivity. The principal indices are listed lowest first, and the birefringence is their spread.", "Tensors have x along a and y in the plane of a and b, and a Born tensor is that of the atom at its site's listed position, with a row for each direction of the field. An element's sites are numbered in the structure's order.", "The structure's stability wasn't tested in HSE06.", "The remaining notes are on the crystal's structure and ground state.", "In our tests on five chlorides and bromides, the gap in r²SCAN with a U was up to 1.5 eV too narrow. We have tested no fluoride, whose gap may be several eV too narrow.", "r²SCAN+U can choose the wrong magnetic order, or give one to a crystal that really has none."], "caution": "The crystal's structure or ground state is in some doubt; see the notes after the results.", "values": {"electronic_permittivity": 1.87, "refractive_index": 1.37, "principal_refractive_indices": [1.357, 1.36, 1.389], "birefringence": 0.032, "reflectance_below_the_gap": 0.024, "electronic_polarisability_Å3_per_formula_unit": 7.18, "electronic_permittivity_tensor": [[1.88, 0, 0.04], [0, 1.84, 0], [0.04, 0, 1.9]], "born_charges_e": [{"site": "Cr", "mean": 2.23, "tensor": [[2.2, 0, 0.33], [0, 2.09, 0], [0.34, 0, 2.39]]}, {"site": "B", "mean": 2.37, "tensor": [[2.38, 0.24, 0.14], [0.32, 2.26, -0.12], [0.12, -0.16, 2.48]]}, {"site": "F1", "mean": -0.76, "tensor": [[-0.75, 0.16, 0.07], [0.12, -0.84, -0.13], [0.07, -0.11, -0.67]]}, {"site": "F2", "mean": -0.92, "tensor": [[-0.56, 0.07, -0.12], [0.06, -0.64, 0.29], [-0.12, 0.33, -1.56]]}, {"site": "F3", "mean": -0.92, "tensor": [[-1.3, -0.32, -0.46], [-0.35, -0.72, -0.23], [-0.46, -0.2, -0.75]]}, {"site": "F4", "mean": -0.89, "tensor": [[-0.87, 0.38, 0.2], [0.32, -1.11, -0.23], [0.21, -0.28, -0.69]]}]}, "structure": {"cell": {"a": 9.441, "b": 6.618, "c": 9.23, "beta": 112.28}, "sites": [["Cr", "4e", 0, 0.2423, 0.25], ["B", "8f", 0.1963, 0.0189, 0.5624], ["F", "8f", 0.1377, 0.1749, 0.617], ["F", "8f", 0.1431, 0.0323, 0.3941], ["F", "8f", 0.1387, 0.4634, 0.3795], ["F", "8f", 0.1591, 0.1683, 0.1026]], "relaxed_in": "r²SCAN+U (U = 1 eV on Cr)", "starting_structure": "a calculated one from the Alexandria database"}, "ground_state": {"method": "r²SCAN+U", "program": "dft", "energy_above_hull_meV_per_atom": 11, "magnetic_order": "ferromagnetic", "kind_of_order_is_decided_in_this_method": false}, "notes_on_the_results": {"notes": ["The remaining notes are on the crystal's structure and ground state.", "The crystal lies 11 meV per atom above another structure of this formula, one from our own calculations in space group C2/m.", "The magnetic order is undecided, since the lowest states are too close to rank with confidence.", "The gap depends on the order: in r²SCAN+U and on the same k-points, another state, with opposed spins and no net moment, has a gap that is 0.08 eV wider."]}, "run_times": {"this_property": ["HSE06 single point (22 atoms, 18 k-points, spin-polarised): 95 s on 16 vCPUs (AMD EPYC).", "HSE06 DFPT permittivity and Born charges with their ground state (22 atoms, 18 k-points, further k-points of its own for the field's response, spin-polarised): 5.8 min on 32 vCPUs (Intel Xeon).", "Together these used 3.5 vCPU-hours."]}}